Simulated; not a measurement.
{"formula": "C12H12F12", "space_group": "P-1", "property": "band gap", "method": {"name": "HSE06, without phonons or spin–orbit coupling, but for the values that name the coupling", "program": "dft", "known_error": "In our tests on crystals of molecules or rare-gas atoms, HSE06's gap was 2 to 4.6 eV narrower than our G₀W₀'s and 3.8 narrower than one measured band gap, though 0.3 above one edge of absorption."}, "notes": ["Coordinates of k are in the reciprocal axes of the conventional cell."], "values": {"band_gap_eV": 8.08, "gap_type": "indirect", "valence_top_at": "zone-boundary point k = (0, 0.5, 0.5)", "conduction_bottom_at": "zone-boundary point k = (0.5, 0, 0)", "least_direct_gap_eV": 8.17, "least_direct_gap_at": "zone-boundary point k = (0.5, 0, 0)", "band_gap_with_spin_orbit_eV": 8.08}, "structure": {"cell": {"a": 6.142, "b": 6.43, "c": 8.797, "alpha": 71.19, "beta": 82.19, "gamma": 88.85}, "sites": [["C", "2i", 0.0604, 0.3869, 0.1615], ["C", "2i", 0.0768, 0.6378, 0.089], ["C", "2i", 0.1179, 0.7082, 0.9037], ["C", "2i", 0.2307, 0.6699, 0.3367], ["C", "2i", 0.2572, 0.7305, 0.1519], ["C", "2i", 0.3828, 0.7951, 0.4026], ["H", "2i", 0.0238, 0.3351, 0.2935], ["H", "2i", 0.0773, 0.292, 0.8735], ["H", "2i", 0.1222, 0.8869, 0.8519], ["H", "2i", 0.2191, 0.3191, 0.1316], ["H", "2i", 0.2786, 0.6508, 0.8659], ["H", "2i", 0.2591, 0.4948, 0.3893], ["F", "2i", 0.0188, 0.7134, 0.3916], ["F", "2i", 0.2704, 0.9547, 0.0848], ["F", "2i", 0.3203, 1.0011, 0.3828], ["F", "2i", 0.3775, 0.6928, 0.5636], ["F", "2i", 0.4086, 0.1999, 0.6658], ["F", "2i", 0.458, 0.6548, 0.1067]], "relaxed_in": "r²SCAN+rVV10", "starting_structure": "a measured one from the Crystallography Open Database"}, "ground_state": {"method": "r²SCAN+rVV10", "program": "dft", "energy_above_hull_meV_per_atom": 225, "band_gap_eV": 6.9, "magnetic_order": "none"}, "notes_on_the_results": {"notes": ["Spin–orbit coupling doesn't change the gap in r²SCAN on this structure, and so is taken not to change HSE06's.", "The remaining notes are on the crystal's structure and ground state.", "Its volume ends 11% smaller than in the measured structure from which it began. The calculation leaves out thermal and zero-point expansion."]}, "run_times": {"this_property": ["HSE06 single point with band energies (36 atoms, 18 k-points, bands at 7 k-points): 23 s on 16 vCPUs (AMD EPYC).", "r²SCAN single point, 2 runs (36 atoms): 7 s (36 k-points) and 9 s (120 k-points) on 16 vCPUs (AMD EPYC).", "r²SCAN single point with band energies, 3 runs (36 atoms, 36 k-points): from 9 s (bands at 30 k-points) to 22 s (bands at 146 k-points) on 16 vCPUs (AMD EPYC), summing to 44 s.", "r²SCAN+SOC single point with band energies (36 atoms, 36 k-points, with a search for the band edges over many further k-points): 19 s on 16 vCPUs (AMD EPYC).", "Together these used 27 vCPU-minutes.", "Of these, the runs added for a study of the band edges with spin–orbit coupling (methods run: r²SCAN, r²SCAN+SOC) used 21 vCPU-minutes.", "A calculation may also rest on runs that weren't added for it."]}}